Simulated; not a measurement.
{"material": "Mo₀.₅W₀.₅S₂ on PtTe₂", "family": "stacked monolayers of transition-metal dichalcogenides", "design": {"first": "PtTe2", "second": "Mo0.5W0.5S2"}, "what": "The band offsets of one monolayer on another. The barrier for an electron is the second sheet's conduction edge less the first's, and for a hole the first's valence edge less the second's. Where a sheet's two faces are of different elements, the one named last faces the other sheet. A polar sheet's free structure may be given either way up. No sheet's stability was tested. Structures are Cartesian, in Å.", "method": "Each free sheet is relaxed in r²SCAN+rVV10 within its structure type, after a rough relaxation in PBEsol. Its band edges against the vacuum are HSE06's, with r²SCAN's shift by spin–orbit coupling. A slightly strained common cell, relaxed in r²SCAN+rVV10, adds the dipole that joining makes. It stands for a twisted or incommensurate stack, on which the spacing and binding depend. The sheets' mixing of states and screening of each other are left out, as are excitons, and an alloy is one ordered cell. All is in VASP, without spin polarisation.", "check_against_measurements": {"summary": "Five measured barriers for electrons, all between dichalcogenides of Mo, W or Pt, were missed by 0.07 eV on average, and the difference between two that share a sheet by 0.13 eV, against 0.29 for predicting no change. Three are differences of excitons' energies that neglect their binding, so are probably too small (Baranowski 2017, Catanzaro 2023, Zhao 2024), one is converted from a valence offset (Li 2021, with Goryca 2019's gaps), and the only one from tunnelling spectra was missed by 0.26 eV (Zhang 2025). No polar sheet, no sheet of Zr, Hf or Pd, and no gap or binding energy was checked.", "properties": {"barrier for electrons": {"bar": "missed, with only five measured junctions and four independent changes, where it asks for six of each (their error in a change was 0.13 eV, against 0.29 for predicting none)", "least_change_taken_as_resolved": "0.3 eV"}}, "failed": {"barrier for holes": "an error in a change of 1.12 eV, against a bar of 0.35 and 1.07 for predicting no change, mostly through three doubtful measurements among nine"}}, "caution": "Some of these results are doubtful; see the notes after them.", "first": {"name": "PtTe2", "formula": "PtTe2", "structure_type": "octahedra, like CdI₂", "edges_against_the_facing_vacuum_eV": {"r2SCAN": {"valence": -4.886, "conduction": -4.085}, "HSE06": {"valence": -4.987, "conduction": -3.945}, "HSE06_with_spin_orbit_shift": {"valence": -4.587, "conduction": -3.94}}, "edges_in_this_cell's_zone": ["Γ", "0.79 Å⁻¹ from Γ"], "gap_eV": 0.646, "least_direct_gap_eV": 1.376, "vacuum_rise_from_far_to_facing_side_eV": 0.0, "before_relaxing": {"symbols": ["Te", "Pt", "Te"], "cell": [[3.9182, 0.0, 0.0], [-1.9591, 3.393261, 0.0], [0.0, 0.0, 17.092035]], "positions": [[0.0, 2.262174, 7.0], [0.0, 0.0, 8.546017], [1.9591, 1.131087, 10.092035]]}, "relaxed": {"symbols": ["Te", "Pt", "Te"], "cell": [[3.96068, 0.0, 0.0], [-1.98034, 3.43005, 0.0], [0.0, 0.0, 16.809308]], "positions": [[-0.0, 2.2867, 7.0], [-0.0, 0.0, 8.404654], [1.98034, 1.14335, 9.809308]]}}, "second": {"name": "Mo0.5W0.5S2", "formula": "MoWS4", "structure_type": "trigonal prisms, with the metals ordered in a 2×2 cell", "edges_against_the_facing_vacuum_eV": {"r2SCAN": {"valence": -6.015, "conduction": -4.175}, "HSE06": {"valence": -6.237, "conduction": -4.026}, "HSE06_with_spin_orbit_shift": {"valence": -6.098, "conduction": -4.047}}, "edges_in_this_cell's_zone": ["K", "K"], "gap_eV": 2.051, "least_direct_gap_eV": 2.051, "vacuum_rise_from_far_to_facing_side_eV": 0.0, "before_relaxing": {"symbols": ["S", "Mo", "S", "S", "Mo", "S", "S", "W", "S", "S", "W", "S"], "cell": [[6.3142, 0.0, 0.0], [-3.1571, 5.468258, 0.0], [0.0, 0.0, 17.153204]], "positions": [[-0.0, 1.822753, 7.0], [0.0, 0.0, 8.576602], [-0.0, 1.822753, 10.153204], [-1.57855, 4.556881, 7.0], [-1.57855, 2.734129, 8.576602], [-1.57855, 4.556881, 10.153204], [3.1571, 1.822753, 7.0], [3.1571, 0.0, 8.576602], [3.1571, 1.822753, 10.153204], [1.57855, 4.556881, 7.0], [1.57855, 2.734129, 8.576602], [1.57855, 4.556881, 10.153204]]}, "relaxed": {"symbols": ["S", "Mo", "S", "S", "Mo", "S", "S", "W", "S", "S", "W", "S"], "cell": [[6.349885, 0.000298, 0.0], [-3.174685, 5.498715, 0.0], [0.0, 0.0, 17.119215]], "positions": [[0.002468, 1.83433, 7.0], [0.004849, 0.0028, 8.559608], [0.002468, 1.83433, 10.119215], [-1.584874, 4.583688, 7.0], [-1.582493, 2.752157, 8.559608], [-1.584874, 4.583688, 10.119215], [3.172849, 1.831845, 7.001734], [-0.004997, 5.49583, 8.559608], [3.172849, 1.831845, 10.117481], [1.585507, 4.581203, 7.001734], [1.582345, 2.746472, 8.559608], [1.585507, 4.581203, 10.117481]]}}, "alignment": "type II, with electrons in Mo₀.₅W₀.₅S₂ and holes in PtTe₂, 0.63 eV apart", "barriers_from_first_into_second_eV": {"electron": -0.017, "hole": 1.422}, "stack": {"principal_strains": [[-0.0133, -0.0134], [0.0139, 0.0139]], "spacing_A": 3.569, "rigid_binding_meV_per_A2": 15.94, "rise_of_second_sheet_by_the_dipole_eV": 0.089, "before_relaxing": {"symbols": ["Te", "Pt", "Te", "Te", "Pt", "Te", "Te", "Pt", "Te", "Te", "Pt", "Te", "Te", "Pt", "Te", "Te", "Pt", "Te", "Te", "Pt", "Te", "Te", "Pt", "Te", "Te", "Pt", "Te", "Te", "Pt", "Te", "Te", "Pt", "Te", "Te", "Pt", "Te", "Te", "Pt", "Te", "Te", "Pt", "Te", "Te", "Pt", "Te", "Te", "Pt", "Te", "Te", "Pt", "Te", "Te", "Pt", "Te", "Te", "Pt", "Te", "S", "Mo", "S", "S", "Mo", "S", "S", "W", "S", "S", "W", "S", "S", "Mo", "S", "S", "Mo", "S", "S", "W", "S", "S", "W", "S", "S", "Mo", "S", "S", "Mo", "S", "S", "W", "S", "S", "W", "S", "S", "Mo", "S", "S", "Mo", "S", "S", "W", "S", "S", "W", "S", "S", "Mo", "S", "S", "Mo", "S", "S", "W", "S", "S", "W", "S", "S", "Mo", "S", "S", "Mo", "S", "S", "W", "S", "S", "W", "S", "S", "Mo", "S", "S", "Mo", "S", "S", "W", "S", "S", "W", "S"], "cell": [[17.033984, 0.0, 0.0], [8.51728, 14.75114, 0.0], [0.0, 0.0, 23.420523]], "positions": [[15.241014, 4.140671, 7.0], [17.482322, 3.881879, 8.404654], [16.585837, 5.952214, 9.809308], [11.654881, 2.587919, 7.0], [13.89619, 2.329127, 8.404654], [12.999705, 4.399463, 9.809308], [8.068749, 1.035168, 7.0], [10.310058, 0.776376, 8.404654], [9.413573, 2.846711, 9.809308], [19.275484, 9.575301, 7.0], [21.516793, 9.31651, 8.404654], [20.620308, 11.386845, 9.809308], [15.689352, 8.02255, 7.0], [17.930661, 7.763758, 8.404654], [17.034176, 9.834093, 9.809308], [12.10322, 6.469798, 7.0], [14.344528, 6.211006, 8.404654], [13.448043, 8.281342, 9.809308], [8.517088, 4.917047, 7.0], [10.758396, 4.658255, 8.404654], [9.861911, 6.72859, 9.809308], [4.930956, 3.364295, 7.0], [7.172264, 3.105503, 8.404654], [6.275779, 5.175839, 9.809308], [1.344824, 1.811544, 7.0], [3.586132, 1.552752, 8.404654], [2.689647, 3.623087, 9.809308], [14.792675, 0.258792, 7.0], [0.0, 0.0, 8.404654], [16.137499, 2.070335, 9.809308], [19.723823, 13.45718, 7.0], [21.965131, 13.198389, 8.404654], [12.551366, 0.517584, 9.809308], [16.137691, 11.904429, 7.0], [18.378999, 11.645637, 8.404654], [17.482514, 13.715972, 9.809308], [12.551558, 10.351677, 7.0], [14.792867, 10.092885, 8.404654], [13.896382, 12.163221, 9.809308], [8.965426, 8.798926, 7.0], [11.206735, 8.540134, 8.404654], [10.31025, 10.610469, 9.809308], [5.379294, 7.246174, 7.0], [7.620603, 6.987382, 8.404654], [6.724118, 9.057718, 9.809308], [18.827146, 5.693422, 7.0], [4.034471, 5.434631, 8.404654], [20.171969, 7.504966, 9.809308], [12.999897, 14.233556, 7.0], [15.241206, 13.974764, 8.404654], [5.827441, 1.29396, 9.809308], [9.413765, 12.680805, 7.0], [11.655073, 12.422013, 8.404654], [10.758588, 14.492348, 9.809308], [22.861616, 11.128053, 7.0], [8.068941, 10.869261, 8.404654], [24.20644, 12.939597, 9.809308], [20.383199, 8.949914, 16.420523], [20.988754, 10.705455, 14.860915], [20.383199, 8.949914, 13.301308], [3.95751, 5.788955, 16.420523], [21.597048, 7.544498, 14.860915], [3.95751, 5.788955, 13.301308], [17.346681, 10.004576, 16.418789], [19.175197, 5.439427, 14.860915], [17.346681, 10.004576, 13.303042], [17.954975, 6.843617, 16.418789], [18.566903, 8.600386, 14.860915], [17.954975, 6.843617, 13.303042], [14.299675, 11.057219, 16.420523], [14.905229, 12.812761, 14.860915], [14.299675, 11.057219, 13.301308], [14.907969, 7.89626, 16.420523], [15.513524, 9.651803, 14.860915], [14.907969, 7.89626, 13.301308], [11.263157, 12.111882, 16.418789], [13.091673, 7.546733, 14.860915], [11.263157, 12.111882, 13.303042], [11.871451, 8.950923, 16.418789], [12.483378, 10.707692, 14.860915], [11.871451, 8.950923, 13.303042], [15.516264, 4.735302, 16.420523], [16.121819, 6.490844, 14.860915], [15.516264, 4.735302, 13.301308], [16.124559, 1.574343, 16.420523], [16.730114, 3.329886, 14.860915], [16.124559, 1.574343, 13.301308], [12.479746, 5.789965, 16.418789], [14.308262, 1.224816, 14.860915], [12.479746, 5.789965, 13.303042], [13.088041, 2.629006, 16.418789], [13.699968, 4.385775, 14.860915], [13.088041, 2.629006, 13.303042], [9.43274, 6.842608, 16.420523], [10.038295, 8.59815, 14.860915], [9.43274, 6.842608, 13.301308], [10.041034, 3.681649, 16.420523], [10.646589, 5.437192, 14.860915], [10.041034, 3.681649, 13.301308], [6.396222, 7.89727, 16.418789], [8.224738, 3.332121, 14.860915], [6.396222, 7.89727, 13.303042], [7.004516, 4.736311, 16.418789], [7.616444, 6.49308, 14.860915], [7.004516, 4.736311, 13.303042], [10.64933, 0.520691, 16.420523], [11.254884, 2.276233, 14.860915], [10.64933, 0.520691, 13.301308], [19.774904, 12.110872, 16.420523], [20.380459, 13.866415, 14.860915], [19.774904, 12.110872, 13.301308], [7.612812, 1.575353, 16.418789], [17.958607, 11.761344, 14.860915], [7.612812, 1.575353, 13.303042], [16.738386, 13.165534, 16.418789], [8.833033, 0.171163, 14.860915], [16.738386, 13.165534, 13.303042], [4.565805, 2.627996, 16.420523], [5.17136, 4.383538, 14.860915], [4.565805, 2.627996, 13.301308], [13.691379, 14.218178, 16.420523], [5.779654, 1.22258, 14.860915], [13.691379, 14.218178, 13.301308], [18.563271, 3.682659, 16.418789], [11.875083, 13.86865, 14.860915], [18.563271, 3.682659, 13.303042], [2.137581, 0.5217, 16.418789], [2.749509, 2.278469, 14.860915], [2.137581, 0.5217, 13.303042], [8.21615, 13.164525, 16.420523], [25.855689, 14.920067, 14.860915], [8.21615, 13.164525, 13.301308], [8.824444, 10.003566, 16.420523], [9.43, 11.759109, 14.860915], [8.824444, 10.003566, 13.301308], [22.213616, 14.219187, 16.418789], [7.008148, 9.654039, 14.860915], [22.213616, 14.219187, 13.303042], [22.82191, 11.058229, 16.418789], [23.433838, 12.814997, 14.860915], [22.82191, 11.058229, 13.303042]]}, "relaxed": {"symbols": ["Te", "Pt", "Te", "Te", "Pt", "Te", "Te", "Pt", "Te", "Te", "Pt", "Te", "Te", "Pt", "Te", "Te", "Pt", "Te", "Te", "Pt", "Te", "Te", "Pt", "Te", "Te", "Pt", "Te", "Te", "Pt", "Te", "Te", "Pt", "Te", "Te", "Pt", "Te", "Te", "Pt", "Te", "Te", "Pt", "Te", "Te", "Pt", "Te", "Te", "Pt", "Te", "Te", "Pt", "Te", "Te", "Pt", "Te", "Te", "Pt", "Te", "S", "Mo", "S", "S", "Mo", "S", "S", "W", "S", "S", "W", "S", "S", "Mo", "S", "S", "Mo", "S", "S", "W", "S", "S", "W", "S", "S", "Mo", "S", "S", "Mo", "S", "S", "W", "S", "S", "W", "S", "S", "Mo", "S", "S", "Mo", "S", "S", "W", "S", "S", "W", "S", "S", "Mo", "S", "S", "Mo", "S", "S", "W", "S", "S", "W", "S", "S", "Mo", "S", "S", "Mo", "S", "S", "W", "S", "S", "W", "S", "S", "Mo", "S", "S", "Mo", "S", "S", "W", "S", "S", "W", "S"], "cell": [[17.033984, 0.0, 0.0], [8.51728, 14.75114, 0.0], [0.0, 0.0, 23.524604]], "positions": [[15.24164, 4.140755, 7.003003], [17.483877, 3.883152, 8.432674], [16.586471, 5.954417, 9.864172], [11.65539, 2.588348, 7.000673], [13.895983, 2.330319, 8.431735], [13.001462, 4.396874, 9.864493], [8.068662, 1.035705, 7.002525], [10.310529, 0.77632, 8.430962], [9.41176, 2.842149, 9.862016], [19.276193, 9.576153, 7.002436], [21.517358, 9.316146, 8.433815], [20.62356, 11.382744, 9.861809], [15.689736, 8.022133, 7.002893], [17.93195, 7.763739, 8.43199], [17.030533, 9.83184, 9.854547], [12.103146, 6.469773, 7.002928], [14.344404, 6.210812, 8.434891], [13.445373, 8.281464, 9.864777], [8.517328, 4.917008, 7.002736], [10.759028, 4.65872, 8.432978], [9.866279, 6.727809, 9.855213], [4.931002, 3.363645, 7.0024], [7.17272, 3.104388, 8.433755], [6.268762, 5.178348, 9.859271], [1.34458, 1.811428, 7.002922], [3.58743, 1.55166, 8.433646], [2.694519, 3.623692, 9.863138], [14.792933, 0.258009, 7.002205], [-0.000265, -0.000664, 8.435459], [16.137307, 2.076303, 9.855877], [19.722704, 13.45704, 7.001205], [21.96401, 13.199126, 8.432741], [12.549524, 0.519474, 9.865379], [16.137191, 11.904015, 7.002841], [18.378387, 11.646414, 8.433627], [17.488374, 13.721268, 9.860509], [12.551763, 10.350617, 7.0], [14.791914, 10.09144, 8.432523], [13.894205, 12.166156, 9.862866], [8.964806, 8.798999, 7.002417], [11.207633, 8.540979, 8.432194], [10.312042, 10.611321, 9.86531], [5.379786, 7.245548, 7.001621], [7.619155, 6.987327, 8.433591], [6.726317, 9.062266, 9.863127], [18.827149, 5.694337, 7.000183], [4.033937, 5.434807, 8.430801], [20.171811, 7.501399, 9.86536], [13.000485, 14.233251, 7.002534], [15.241063, 13.975793, 8.434555], [5.827247, 1.293681, 9.865797], [9.413919, 12.681567, 7.001759], [11.654935, 12.420419, 8.430275], [10.760893, 14.484476, 9.858688], [22.861465, 11.128285, 7.003291], [8.068066, 10.869302, 8.433062], [24.199848, 12.93858, 9.862201], [20.382313, 8.949723, 16.520096], [20.988073, 10.706758, 14.974661], [20.382862, 8.953877, 13.426575], [3.956068, 5.787876, 16.519841], [4.561155, 7.543744, 14.974534], [3.956712, 5.78693, 13.423341], [17.349695, 10.004697, 16.522326], [19.175796, 5.43983, 14.973776], [17.351873, 10.00697, 13.444678], [17.955884, 6.842236, 16.518049], [18.569565, 8.60029, 14.977239], [17.957996, 6.845671, 13.428892], [14.296633, 11.057307, 16.521914], [14.902287, 12.811421, 14.977046], [14.301622, 11.0515, 13.429969], [14.905108, 7.896044, 16.521927], [15.513438, 9.650398, 14.979559], [14.90998, 7.895155, 13.427445], [11.264905, 12.110986, 16.51687], [13.092557, 7.54799, 14.974393], [11.266112, 12.115224, 13.426739], [11.873082, 8.951695, 16.517389], [12.48412, 10.707543, 14.972795], [11.87106, 8.950622, 13.426964], [15.513869, 4.734169, 16.520079], [16.121029, 6.489881, 14.974914], [15.512931, 4.732862, 13.425528], [16.122112, 1.573724, 16.523326], [16.727432, 3.329253, 14.977905], [16.12375, 1.568415, 13.440164], [12.481772, 5.79052, 16.518473], [14.308446, 1.223182, 14.976814], [12.480301, 5.794204, 13.429866], [13.090353, 2.629657, 16.518135], [13.700062, 4.386096, 14.974014], [13.091835, 2.627881, 13.428246], [9.430023, 6.842512, 16.524604], [10.036646, 8.598981, 14.977629], [9.42721, 6.843505, 13.441509], [10.039729, 3.682038, 16.522529], [10.646182, 5.438739, 14.979667], [10.044008, 3.687079, 13.432393], [6.395725, 7.898736, 16.519842], [8.228183, 3.331069, 14.976963], [6.395654, 7.892817, 13.433699], [7.005741, 4.734364, 16.520016], [7.615553, 6.49235, 14.980383], [7.010842, 4.733346, 13.437929], [10.64631, 0.521564, 16.520838], [11.254583, 2.27654, 14.974783], [10.645115, 0.52121, 13.424462], [19.773984, 12.110448, 16.521887], [20.378736, 13.867372, 14.975263], [19.769695, 12.114814, 13.431667], [7.614263, 1.575205, 16.517463], [17.959155, 11.762901, 14.980965], [7.616064, 1.574671, 13.426751], [16.738744, 13.16617, 16.520435], [8.832707, 0.171025, 14.974924], [16.734824, 13.162258, 13.437659], [4.565684, 2.627893, 16.520412], [5.170944, 4.382625, 14.975075], [4.565304, 2.628797, 13.42584], [13.688559, 14.217592, 16.520389], [5.779186, 1.222196, 14.974011], [13.68919, 14.217869, 13.424611], [18.564126, 3.684424, 16.519101], [11.875923, 13.869823, 14.975198], [18.558991, 3.683228, 13.43332], [2.139131, 0.523678, 16.521346], [2.750343, 2.281176, 14.977059], [2.137857, 0.528429, 13.439408], [8.215494, 13.162753, 16.522413], [0.304362, 0.168395, 14.981684], [8.220491, 13.165558, 13.432547], [8.823348, 10.003582, 16.52066], [9.430325, 11.758456, 14.974926], [8.820185, 10.002212, 13.427475], [22.214208, 14.217673, 16.518289], [7.007644, 9.653934, 14.974457], [22.217587, 14.216519, 13.429653], [22.823162, 11.059306, 16.517265], [23.436021, 12.814357, 14.974963], [22.824179, 11.058989, 13.425306]]}}, "notes_on_the_results": {"warnings": ["One barrier is too near zero for this method to settle the type of alignment."]}, "run_times": ["r²SCAN+rVV10 relaxation of a free sheet in VASP, on 8×8 k-points (3 atoms): 242 s on 16 vCPUs (AMD EPYC).", "r²SCAN and HSE06 bands of a free sheet in VASP, on 12×12 k-points (3 atoms): 158 s on 16 vCPUs (Intel Xeon).", "r²SCAN bands of a free sheet with spin–orbit coupling in VASP, on 24×24 k-points (3 atoms): 163 s on 16 vCPUs (Intel Xeon).", "r²SCAN+rVV10 relaxation of a free sheet in VASP, on 5×5 k-points (12 atoms): 887 s on 16 vCPUs (AMD EPYC).", "r²SCAN and HSE06 bands of a free sheet in VASP, on 6×6 k-points (12 atoms): 373 s on 60 vCPUs (Intel Xeon).", "r²SCAN bands of a free sheet with spin–orbit coupling in VASP, on 6×6 k-points (12 atoms): 262 s on 60 vCPUs (Intel Xeon).", "r²SCAN+rVV10 search for the stack's spacing in VASP, on 2×2 k-points (141 atoms): 11,194 s on 60 vCPUs (AMD EPYC).", "r²SCAN+rVV10 relaxation of the stack in VASP, on 2×2 k-points (141 atoms): 7,429 s on 60 vCPUs (AMD EPYC).", "r²SCAN+rVV10 energy and dipole of the stack in VASP, on 2×2 k-points (141 atoms): 5,348 s on 60 vCPUs (Intel Xeon).", "r²SCAN+rVV10 energy and dipole of the stack's lower sheet in VASP, on 2×2 k-points (57 atoms): 1,187 s on 60 vCPUs (AMD EPYC).", "r²SCAN+rVV10 energy and dipole of the stack's upper sheet in VASP, on 2×2 k-points (84 atoms): 2,748 s on 60 vCPUs (AMD EPYC)."]}